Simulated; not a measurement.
{"formula": "GeSiO4", "space_group": "P3_121", "property": "point defect", "of": {"defect": "interstitial Si"}, "method": {"name": "HSE06 supercell at one k-point, with the atoms held where r²SCAN left them after a search in PBEsol, and corrected for its size", "program": "VASP 6.6.1, with our DFT code for the band gap and the permittivities, and pydefect 0.10.1 for the correction", "known_error": "This sort of defect wasn't checked systematically, but donors' levels deeper than 0.1 eV were 0.3 eV from measured ones on average, and anion vacancies' 0.5 eV."}, "notes": ["Charges from +4 to −2 were calculated, in a supercell of 72 atoms whose images lie 9.9 Å apart. There, at one mean-value k-point, away from Γ, VASP relaxed 26 defect structures with PBEsol, and then, with r²SCAN, the best at each charge that the defect held. A relaxation stops, often at its first step in the second functional, once it is predicted to gain under 4 meV more in the first or 8 meV in the second, and that gain is counted. One that runs out of steps may have up to 50 meV left. The size correction (after Kumagai and Oba) uses a static permittivity of 5.1 to 5.3 by axis.", "The remaining notes are on the crystal's structure and ground state.", "The gap in r²SCAN is typically 20 to 30% too narrow, by our tests."], "caution": "Some of these results are doubtful; see the notes after them.", "values": {"host_band_gap_eV": 6.5, "stable_charges": [4, 2, 1, -2], "further_charges_may_be_stable": true, "transition_levels": [{"charges": "+4/+2", "above_valence_band_eV": 0.95, "below_conduction_band_eV": 5.56}, {"charges": "+2/+1", "above_valence_band_eV": 3.82, "below_conduction_band_eV": 2.68}, {"charges": "+1/-2", "above_valence_band_eV": 5.42, "below_conduction_band_eV": 1.09}]}, "structure": {"cell": {"a": 4.95, "c": 11.063}, "sites": [["Ge", "3a", 0.4577, 0, "1/3"], ["Si", "3b", 0.4588, 0, "5/6"], ["O", "6c", 0.1063, 0.7015, 0.2791], ["O", "6c", 0.1254, 0.7195, 0.7867]], "relaxed_in": "r²SCAN", "starting_structure": "an ordered model of a disordered alloy, made by putting other elements into a structure from the Materials Project or the Crystallography Open Database and relaxing it with the learned potential PET-OMat"}, "ground_state": {"method": "r²SCAN", "program": "our DFT code", "energy_above_hull_meV_per_atom": 41, "magnetic_order": "none"}, "notes_on_the_results": {"notes": ["VASP then ran HSE06 on seven of the defect's structures and on the perfect cell, with the atoms held. Those are the states that were stable in r²SCAN or might become so, and the hybrid hasn't tested any other charge. The valence-band top is the perfect cell's highest level, moved by r²SCAN's step from its k-point to the true top, and the gap of 6.5 eV is HSE06's by our DFT code.", "As the Fermi level rises through the gap, the defect's charge goes from +4 to +2, then +1, then −2. (+4/+2) lies 0.95 eV above the valence-band top and 5.56 eV below the conduction-band bottom. It takes more than one electron at once, but there the charge +3 lies 0.05 eV higher, so near that a negative U isn't shown. (+2/+1) lies 3.82 eV above the valence-band top and 2.68 eV below the conduction-band bottom. (+1/−2) lies 5.42 eV above the valence-band top and 1.09 eV below the conduction-band bottom. It takes more than one electron at once (negative U), and there the charge 0 lies 1.08 eV higher and −1 lies 0.26 eV higher.", "Counting from the valence-band top, the study from r²SCAN's energies, in the same gap, has (+4/+3) at 0.90 eV; (+3/+2) at 0.97 eV; (+2/+1) at 3.69 eV; (+1/−2) unsettled at 5.38 eV. Not all of that study's levels are settled.", "At a charge of +2, it has 4 O at 1.60 to 1.83 Å, and one Ge atom has moved 1.8 Å away from it. At a charge of +1, with one unpaired electron and 50% of the atoms' spin on one Ge, it has 4 O at 1.59 to 1.71 Å, and one Ge atom has moved 2.2 Å away from it. At a charge of +4, it has 5 O at 1.58 to 1.82 Å, and one Si atom has moved 1.8 Å away from it. At a charge of −2, it has 2 O at 1.65 to 1.70 Å, and one O atom has moved 1.6 Å off its site.", "Each charge's spin was chosen in PBEsol, at a k-point that splits degenerate levels, so a higher one may be the true one. Only its likeliest places were calculated, so a lower one may have been missed. At a charge of +1 it has pushed one Ge so far that it may have taken that atom's site, and left that atom as the interstitial. The two may then cost less apart. Only the nearest neighbours are listed, so longer bonds may be left out.", "In the study in r²SCAN, the last hole at a charge of +4 is bound hardly more deeply, if at all, than one that traps itself in the perfect crystal, which gains 0.80 eV with its self-interaction avoided. So it may belong or pass to the host, and that charge may not be stable. HSE06 often makes so wide a gap too narrow, by a few tenths of an eV or, in the widest, by over 2 eV, so levels may lie further from one edge or both than is given, and one just inside the true gap may be missed."]}, "run_times": {"this_property": ["Our DFT code, r²SCAN single point (18 atoms, 50 k-points): 7 s on 4 vCPUs (AMD EPYC).", "Our DFT code, HSE06 single point with band energies (18 atoms, 36 k-points, bands at 1 k-point): 31 s on 16 vCPUs (AMD EPYC).", "Our DFT code, r²SCAN single point with band energies (18 atoms, 108 k-points, bands at 4 k-points): 14 s on 4 vCPUs (AMD EPYC).", "Our DFT code, r²SCAN DFPT Γ-point phonons, permittivity and Born charges with their ground state (18 atoms, 50 k-points, 50-point k-mesh for the density and further k-points of its own for the field's response): 34 s on 16 vCPUs (AMD EPYC).", "pydefect, finite-size charge corrections, 34 runs: 2 to 3 s each on 4 vCPUs, summing to 73 s.", "Its runs, timed or not, include those on the perfect crystal, and the semilocal search for the defect's structures."]}}